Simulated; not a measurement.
{"series": "Knocking S, kicked with any ligands of its own, off a monolayer of MoS₂, along the normal, after a modification (4 in the cell, or 2.9 per nm²)", "what_changes": "the modifier, and with it the site", "about": "These values are gathered from the members' own records, and the series may have further members that aren't given here. A pair of members is compared in the methods that have both. The methods disagree on it if two put it in opposite orders, each by more than any stated margin, and it's otherwise too close to tell if one is within that margin. Signs are counted likewise. A percentage is null where the mean size is within the margin. Agreement between methods doesn't show that they're right.", "quantities": [{"quantity": "the least kick that takes it off, in eV", "methods_and_checks": ["Molecular dynamics in r²SCAN in VASP, on few k-points, with each threshold found to within 3%. Where surfaces are compared, each has one site, chosen for its few bonds to the host, and beside a foreign atom if any is. It needn't be the easiest site. A group's atoms all get the same velocity, and the threshold for a recoil of just one of them could be quite different. A sample was searched again in other functionals. Three thresholds in r²SCAN were checked against electron-beam damage. A threshold's largest part is the energy to free an atom, which was checked by 24 elements' cohesive energies, without zero-point or spin–orbit terms. In r²SCAN those are a mean of 0.36 eV (6%) off, and the differences between elements 0.51 eV (25%), of which 94% have the right sign. The three thresholds meet the marks that were set beforehand, and those differences miss theirs, of 20%. Neither check has a surface of this sort, so it's unchecked."], "members": [{"member": "S replaced by 2 O: SO from atom 40, with 2 bonds to O", "note": "SO₂ leaves. Its own record lists doubts.", "r²SCAN": 2.41}, {"member": "added F: S from atom 43, with 1 bond to Mo", "note": "SMoF₃ leaves. Its own record lists doubts.", "r²SCAN": 1.89}]}, {"quantity": "the frozen removal energy, in eV", "methods_and_checks": ["In VASP, on few k-points. The energy to take the kicked atoms far away with every atom frozen, theirs and the slab's, as single points on the r²SCAN structure. The slab and the free atoms are each neutral, and each the lowest that a few starting spins led to. The other methods start from r²SCAN's electronic states, and only rVV10 has long-range dispersion. Nothing relaxes, so it's more than a desorption energy. It can't be measured."], "members": [{"member": "S replaced by 2 O: SO from atom 40, with 2 bonds to O", "note": "Its own record lists doubts.", "r²SCAN": 3.53, "r²SCAN+rVV10": 3.75, "PBEsol": 3.66, "RPBE": 2.49, "HSE06": 4.2}, {"member": "added F: S from atom 43, with 1 bond to Mo", "note": "Its own record lists doubts.", "r²SCAN": 5.15, "r²SCAN+rVV10": 5.28, "PBEsol": 5.92, "RPBE": 5.01, "HSE06": 4.62}], "agreement": {"margin": 0.1, "all methods": {"on_each_member's_sign": {"agree": 2, "disagree": 0}, "on_each_pair's_order": {"agree": 1, "disagree": 0}}, "r²SCAN+rVV10 against r²SCAN": {"on_each_member's_sign": {"agree": 2, "disagree": 0}, "on_each_pair's_order": {"agree": 1, "disagree": 0}, "mean_difference": 0.175, "mean_absolute_difference_as_percent_of_the_mean_size": 4.0, "mean_absolute_difference_in_changes_between_members_as_percent_of_their_mean_size": 5.6}, "PBEsol against r²SCAN": {"on_each_member's_sign": {"agree": 2, "disagree": 0}, "on_each_pair's_order": {"agree": 1, "disagree": 0}, "mean_difference": 0.45, "mean_absolute_difference_as_percent_of_the_mean_size": 10.4, "mean_absolute_difference_in_changes_between_members_as_percent_of_their_mean_size": 39.5}, "RPBE against r²SCAN": {"on_each_member's_sign": {"agree": 2, "disagree": 0}, "on_each_pair's_order": {"agree": 1, "disagree": 0}, "mean_difference": -0.59, "mean_absolute_difference_as_percent_of_the_mean_size": 13.6, "mean_absolute_difference_in_changes_between_members_as_percent_of_their_mean_size": 55.6}, "HSE06 against r²SCAN": {"on_each_member's_sign": {"agree": 2, "disagree": 0}, "on_each_pair's_order": {"agree": 1, "disagree": 0}, "mean_difference": 0.07, "mean_absolute_difference_as_percent_of_the_mean_size": 13.8, "mean_absolute_difference_in_changes_between_members_as_percent_of_their_mean_size": 74.1}}}]}